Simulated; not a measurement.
{"formula": "Mg2Al2Se5", "space_group": "P-3m1", "property": "point defect", "of": {"defect": "Se vacancy", "site": ["Se", "1a", 0, 0, 0]}, "method": {"name": "HSE06 supercell at one k-point, with the atoms held where r²SCAN+rVV10 left them after a search in PBEsol, and corrected for its size", "program": "VASP 6.6.1, with our DFT code for the band gap and the permittivities, and pydefect 0.10.1 for the correction", "known_error": "Seven anion vacancies' levels were 0.5 eV from measured ones on average."}, "notes": ["Charges from +2 to 0 were calculated, in a supercell of 63 atoms whose images lie 10.2 Å apart. There, at one mean-value k-point, away from Γ, VASP relaxed nine defect structures with PBEsol, and then, with r²SCAN+rVV10, the best at each charge that the defect held. A relaxation stops, often at its first step in the second functional, once it is predicted to gain under 4 meV more in the first or 8 meV in the second, and that gain is counted. One that runs out of steps may have up to 50 meV left. The size correction (after Kumagai and Oba) uses a static permittivity of 7.3 to 10.5 by axis. Of three sites it is on the one that is lowest at a charge of +2, by 0.63 and 2.93 eV in PBEsol. Its other charges were started only there, and on another site its levels may differ.", "The remaining notes are on the crystal's structure and ground state.", "The gap in r²SCAN+rVV10 is typically 20 to 30% too narrow, by our tests."], "caution": "Some of these results are doubtful; see the notes after them.", "values": {"host_band_gap_eV": 2.13, "stable_charges": [2, 1, 0], "further_charges_may_be_stable": true, "transition_levels": [{"charges": "+2/+1", "above_valence_band_eV": null, "below_conduction_band_eV": null}, {"charges": "+1/0", "above_valence_band_eV": null, "below_conduction_band_eV": null}]}, "structure": {"cell": {"a": 3.873, "c": 16.034}, "sites": [["Mg", "2d", "1/3", "2/3", 0.099], ["Al", "2d", "1/3", "2/3", 0.67], ["Se", "1a", 0, 0, 0], ["Se", "2d", "1/3", "2/3", 0.3956], ["Se", "2d", "1/3", "2/3", 0.8126]], "relaxed_in": "r²SCAN+rVV10", "starting_structure": "a calculated one from the Materials Project"}, "ground_state": {"method": "r²SCAN+rVV10", "program": "our DFT code", "energy_above_hull_meV_per_atom": 17, "magnetic_order": "none"}, "notes_on_the_results": {"notes": ["VASP then ran HSE06 on three of the defect's structures and on the perfect cell, with the atoms held. Those are the states that were stable in r²SCAN or might become so, and the hybrid hasn't tested any other charge. The valence-band top is the perfect cell's highest level, moved by r²SCAN's step from its k-point to the true top, and the gap of 2.1 eV is HSE06's by our DFT code.", "A carrier that is widely spread in r²SCAN isn't shown to be localised in the hybrid. In so small a cell its exchange with itself and the size correction then make its level too deep, so that isn't settled.", "As the Fermi level rises through the gap, the defect's charge seems to go from +2 to +1, then 0. (+2/+1) isn't settled, and came out 1.99 eV above the valence-band top and 0.14 eV below the conduction-band bottom. (+1/0) isn't settled, and came out 2.12 eV above the valence-band top and 0.01 eV below the conduction-band bottom. No negative state was found to be stable in the gap.", "Counting from the valence-band top, the study from r²SCAN+rVV10's energies, in the same gap, has (+2/+1) not settled; (+1/0) not settled. Not all of that study's levels are settled.", "At a charge of +2, its 6 nearest Mg (at first 2.74 Å away) move about 0.35 Å outwards. At a charge of +1, with one unpaired electron, its 6 nearest Mg (at first 2.74 Å away) move about 0.15 Å outwards. At a charge of 0, its 6 nearest Mg (at first 2.74 Å away) move about 0.05 Å inwards.", "At a charge of +1 the structure wasn't relaxed in the hybrid, and may spread the electron too far in so polar a crystal, so its level may be deeper.", "No run was made at a negative charge, since the search stops where PBEsol shows no level of the defect's own for more electrons, so such a state isn't ruled out.", "The study in r²SCAN has these doubts, which the hybrid hasn't tested. With the Fermi level at the conduction-band bottom, Al on Se's site and a distant vacancy of Al together cost 1.1 eV less, so there this vacancy may turn into such a pair. A separate search, for the crystal's doping limits, found this defect lower, with a formation energy at the valence-band top of 3.85 eV at a charge of −1 and 5.51 eV at −2, though perhaps on another site. So a stable charge or a level may be missing or wrong here."]}, "run_times": {"this_property": ["Our DFT code, r²SCAN single point, 2 runs (9 atoms): 9 s (72 k-points) and 9 s (225 k-points) on 4 vCPUs (AMD EPYC).", "Our DFT code, r²SCAN single point with band energies, 2 runs (9 atoms, 72 k-points): 9 s (bands at 3 k-points) and 12 s (bands at 55 k-points) on 4 vCPUs (AMD EPYC).", "Our DFT code, HSE06 single point with band energies (9 atoms, 72 k-points, bands at 1 k-point): 37 s on 16 vCPUs (AMD EPYC).", "Our DFT code, r²SCAN single point with band energies (9 atoms, 144 k-points, bands at 4 k-points): 7 s on 4 vCPUs (AMD EPYC).", "Our DFT code, r²SCAN DFPT Γ-point phonons, permittivity and Born charges with their ground state (9 atoms, 98 k-points, 300-point k-mesh for the density and further k-points of its own for the field's response): 44 s on 16 vCPUs (AMD EPYC).", "pydefect, finite-size charge corrections, 13 runs: 2 to 5 s each on 4 vCPUs (AMD EPYC), summing to 42 s.", "Its runs, timed or not, include those on the perfect crystal, and the semilocal search for the defect's structures."]}}